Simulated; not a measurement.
{"formula": "Al2Si4O11", "space_group": "P-1", "property": "point defect", "of": {"defect": "interstitial Si"}, "method": {"name": "r²SCAN+rVV10 supercell at one k-point, searched from several starting structures in PBEsol, corrected for its size, and set against HSE06's band edges", "program": "VASP 6.6.1, with our DFT code for the band edges and the permittivity, and pydefect 0.10.1 for the correction", "known_error": "This sort of defect wasn't checked systematically, but donors' levels deeper than 0.1 eV were 0.4 eV from measured ones on average, and anion vacancies' 0.6 eV; formation energies were 0.5 eV off for Schottky and Frenkel pairs, nearly all in halides, and a like calculation of neutral oxygen vacancies was 0.8 eV off."}, "notes": ["Charges from +4 to −2 were calculated, in a supercell of 68 atoms whose images lie 10.4 Å apart. There, at one mean-value k-point, away from Γ, VASP relaxed 26 defect structures with PBEsol, and then, with r²SCAN+rVV10, the best at each charge that the defect held. A relaxation stops, often at its first step in the second functional, once it is predicted to gain under 4 meV more in the first or 8 meV in the second, and that gain is counted. One that runs out of steps may have up to 50 meV left. The size correction (after Kumagai and Oba) uses a static permittivity of 4.1 to 5.8 by axis.", "Each charge's spin was chosen in PBEsol, at a k-point that splits degenerate levels, so a higher one may be the true one. Only its likeliest places were calculated, so a lower one may have been missed. Only the nearest neighbours are listed, so longer bonds may be left out.", "The remaining notes are on the crystal's structure and ground state.", "The gap in r²SCAN+rVV10 is typically 20 to 30% too narrow, by our tests."], "caution": "Some of these results are doubtful; see the notes after them.", "structure": {"cell": {"a": 5.182, "b": 5.189, "c": 9.364, "alpha": 85.86, "beta": 79.27, "gamma": 61.36}, "sites": [["Al", "2i", 0.1879, 0.1873, -0.0002], ["Si", "2i", 0.2324, 0.5103, 0.7021], ["Si", "2i", 0.4129, 0.137, 0.2993], ["O", "1a", 0, 0, 0], ["O", "2i", 0.0613, 0.2812, 0.3687], ["O", "2i", 0.1163, 0.4895, 0.8749], ["O", "2i", 0.3998, 0.1813, 0.6319], ["O", "2i", 0.461, 0.6432, 0.6755], ["O", "2i", 0.449, 0.0757, 0.1259]], "relaxed_in": "r²SCAN+rVV10", "starting_structure": "a measured one from the Crystallography Open Database"}, "values": {"stable_charges": null, "transition_levels": null, "formation_energy_with_fermi_level_at_valence_band_top_eV": null, "formation_energy_with_fermi_level_in_mid_gap_eV": null}, "ground_state": {"method": "r²SCAN+rVV10", "program": "our DFT code", "energy_above_hull_meV_per_atom": 56, "magnetic_order": "none"}, "notes_on_the_results": {"notes": ["The band edges are HSE06's, by our DFT code, 6.1 eV apart. Aligned by the mean electrostatic potential, HSE06's valence-band top lies 0.84 eV below r²SCAN+rVV10's, and its conduction-band bottom 0.44 eV above r²SCAN+rVV10's, whose gap is 4.84 eV with the supercell's settings. Unless it is said below, a deep level stays put while those edges move, so its depth changes by that edge's shift.", "The defect's levels aren't settled, since at a charge of +4 the whole cell rearranged. Started from the same rearrangement, the perfect supercell gains nothing that matters in PBEsol, so the rearrangement is the defect's own, and reaches too far for this cell.", "The study goes on without counting those runs of the defect, so none of the numbers below is settled. As the Fermi level rises through the gap, the defect's charge goes from +3 to +2, then +1, then 0, then −1, then −2. (+3/+2) lies 0.68 eV above the valence-band top and 5.44 eV below the conduction-band bottom. (+2/+1) lies 2.87 eV above the valence-band top and 3.24 eV below the conduction-band bottom. (+1/0) lies 4.02 eV above the valence-band top and 2.09 eV below the conduction-band bottom. (0/−1) lies 4.91 eV above the valence-band top and 1.21 eV below the conduction-band bottom. (−1/−2) lies 5.60 eV above the valence-band top and 0.52 eV below the conduction-band bottom.", "At a charge of +2, it has 3 O at 1.74 to 2.12 Å. At a charge of +1, with one unpaired electron and 61% of the atoms' spin on one Si, it has 1 O at 1.81 Å. At a charge of +3, with one unpaired electron and 54% of the atoms' spin on one Si, it has 4 O at 1.76 to 1.96 Å, and 2 O atoms have moved 0.8 to 1.0 Å towards it. At a charge of 0, it has 2 O at 1.84 to 2.12 Å. At a charge of −1, with one unpaired electron and 69% of the atoms' spin on one Si and one O, it has 1 O at 1.87 Å.", "Formation energy, not settled: 4.08 eV with the Fermi level in mid-gap (−2.53 eV at the valence-band top and 3.32 eV at the conduction-band bottom), under the conditions of growth that favour the defect most, with a chemical potential, counted from the element at 0 K, of 0.00 eV for Si, in equilibrium with elemental Si. Under the conditions that favour it least, it costs 6.96 eV more. Where the energy is below zero, the defect would form until it had moved the Fermi level. These energies put the crystal 56 meV per atom above its competing phases of other formulas, so it is taken as level with them, which narrows the chemical potentials' range or fixes them.", "At a charge of +2 the defect can capture an electron from the conduction-band bottom, which frees 3.24 eV. Its luminescence isn't settled, since its levels aren't, so these numbers are only for information. The atoms then move, by 4.3 amu^½ Å in mass-weighted distance, and give 1.57 eV to phonons, so the emission peaks at 1.68 eV. Of that relaxation, 0.41 eV is the correction for the cell's size, mostly for the ions' polarisation beyond it. The motion and its forces are only those within the cell. By the forces that set off that motion, the phonons' mean energy is 54 meV, and so the Huang–Rhys factor is 29. That makes the band 0.68 eV wide at half its height in the cold, and 0.77 eV at 300 K. The two states' parabolas cross 0.45 eV up, which is the classical barrier to capture without light. Any error in HSE06's gap passes into these energies.", "At a charge of +4 at least one starting structure didn't settle, or rearranged the whole cell, and is left out.", "These further numbers aren't settled. Another state at a charge of +4 isn't counted, since the whole cell rearranged. If it is counted, then by r²SCAN+rVV10's own states, at +4, +3, +2, +1, 0, −1 and −2, (+4/+2) lies 0.69 eV above the valence-band top."]}, "run_times": {"this_property": ["Our DFT code, r²SCAN single point (17 atoms, 60 k-points): 8 s on 4 vCPUs (AMD EPYC).", "Our DFT code, r²SCAN single point (17 atoms, 196 k-points): 7 s on 16 vCPUs (AMD EPYC).", "Our DFT code, r²SCAN single point with band energies, 2 runs (17 atoms): 7 s (60 k-points, bands at 132 k-points) and 7 s (108 k-points, bands at 4 k-points) on 16 vCPUs (AMD EPYC).", "Our DFT code, r²SCAN single point with band energies (17 atoms, 60 k-points, bands at 7 k-points): 7 s on 4 vCPUs (AMD EPYC).", "Our DFT code, HSE06 single point with band energies (17 atoms, 30 k-points, bands at 1 k-point): 54 s on 16 vCPUs (AMD EPYC).", "Our DFT code, r²SCAN DFPT Γ-point phonons, permittivity and Born charges with their ground state (17 atoms, 60 k-points, further k-points of its own for the field's response): 27 s on 16 vCPUs (AMD EPYC).", "pydefect, finite-size charge corrections, 30 runs: 2 to 3 s each on 4 vCPUs (AMD EPYC), summing to 72 s.", "Its runs, timed or not, include those on the perfect crystal, and any on an element, but not those behind its hull of competing phases."]}}